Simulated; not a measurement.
{"formula": "BiFeO3", "space_group": "P4mm", "property": "shifts of the vibrations at Γ with pressure", "method": {"name": "harmonic modes at Γ, from force constants by displacements in r²SCAN+U, in cells with 2% less and more volume, with the shape and atoms relaxed, in the same magnetic order", "program": "The DFT code, with our own scripts for the modes and their slopes", "known_error": "We haven't tested a magnet's slopes against measurement, but in 14 insulators without moments, half of 62 measured slopes, all under 10 cm⁻¹ per GPa, were met within 0.4."}, "notes": ["A Grüneisen parameter is −d ln ν/d ln V, and a slope is that times the frequency over the bulk modulus, both at zero pressure and 0 K.", "A line whose frequency is imaginary or zero is given no shift.", "Polar modes are taken at their transverse frequencies.", "A negative frequency is an imaginary one.", "The vibrations are calculated without spin–orbit coupling, which can shift them with such heavy atoms.", "The remaining notes are on the crystal's structure and ground state.", "In our tests on oxides, the gap in r²SCAN with a U missed measured ones by 0.5 eV on average, and was about as often too wide as too narrow.", "With spin–orbit coupling a gap in r²SCAN+U is usually too narrow, so it needn't be nearer the real one than the gap without.", "r²SCAN+U can choose the wrong magnetic order, or give one to a crystal that really has none."], "caution": "Some of these results are doubtful; see the notes after them.", "structure": {"cell": {"a": 3.721, "c": 4.788}, "sites": [["Bi", "1a", 0, 0, 0], ["Fe", "1b", 0.5, 0.5, 0.4299], ["O", "1b", 0.5, 0.5, 0.8123], ["O", "2c", 0.5, 0, 0.2826]], "relaxed_in": "r²SCAN+U (U = 2.5 eV on Fe)", "starting_structure": "a calculated one from the Open Quantum Materials Database"}, "values": {"highest_mode_slope_cm-1_per_GPa": null, "highest_mode_gruneisen_parameter": null, "least_gruneisen_parameter_of_modes_from_50_cm-1": null, "modes": [{"frequency_cm-1": -66, "symmetry": "E", "allowed_in": "Raman and infrared", "gruneisen_parameter": null, "slope_cm-1_per_GPa": null, "kinetic_energy_and_motion": "O 60%, Bi 26%"}, {"frequency_cm-1": 210, "symmetry": "E", "allowed_in": "Raman and infrared", "gruneisen_parameter": null, "slope_cm-1_per_GPa": null, "kinetic_energy_and_motion": "O 48%, Fe 45%"}, {"frequency_cm-1": 230, "symmetry": "A1", "allowed_in": "Raman and infrared", "gruneisen_parameter": null, "slope_cm-1_per_GPa": null, "kinetic_energy_and_motion": "Fe 45%, Bi 32%, O 23%"}, {"frequency_cm-1": 335, "symmetry": "B1", "allowed_in": "Raman", "gruneisen_parameter": null, "slope_cm-1_per_GPa": null, "kinetic_energy_and_motion": "O 100%"}, {"frequency_cm-1": 354, "symmetry": "E", "allowed_in": "Raman and infrared", "gruneisen_parameter": null, "slope_cm-1_per_GPa": null, "kinetic_energy_and_motion": "O 83%, Fe 17%"}, {"frequency_cm-1": 417, "symmetry": "A1", "allowed_in": "Raman and infrared", "gruneisen_parameter": null, "slope_cm-1_per_GPa": null, "kinetic_energy_and_motion": "O 74%, Fe 25%"}, {"frequency_cm-1": 594, "symmetry": "E", "allowed_in": "Raman and infrared", "gruneisen_parameter": null, "slope_cm-1_per_GPa": null, "kinetic_energy_and_motion": "O 94%; stretches Fe–O"}, {"frequency_cm-1": 642, "symmetry": "A1", "allowed_in": "Raman and infrared", "gruneisen_parameter": null, "slope_cm-1_per_GPa": null, "kinetic_energy_and_motion": "O 87%; stretches Fe–O"}], "bulk_modulus_GPa": 98, "percent_change_of_axes_for_1_percent_of_volume": {"a": 0.18, "c": 0.63}}, "measured": ["Measured on BiFeO3 (R3c): bulk modulus 100 GPa (powder, synchrotron XRD in a diamond anvil cell at room temperature)."], "ground_state": {"method": "r²SCAN+U", "program": "dft", "energy_above_hull_meV_per_atom": 19, "magnetic_order": "antiferromagnetic"}, "notes_on_the_results": {"notes": ["An imaginary frequency means that in r²SCAN+U the crystal would distort along that vibration. Moving the atoms along the vibration at 66i cm⁻¹ would lower the space group to Cm or Pm, or further, depending on how its components are combined.", "No shift counts as a value, since the structure is unstable as calculated.", "Its harmonic spectrum, by frozen waves, has a mode of 71i cm⁻¹ at A, so the crystal may distort at 0 K, and all of this is for the undistorted structure.", "The remaining notes are on the crystal's structure and ground state.", "Another structure of this formula, a measured one (COD 2102909) in space group R3c, lies 15 meV per atom below the crystal."]}, "run_times": {"this_property": ["r²SCAN+U relaxation in a fixed cell, 7 runs (10 atoms, 288 k-points, spin-polarised): from 11 s (1 step) to 24 s (5 steps) on 16 vCPUs (AMD EPYC), summing to 1.9 min.", "r²SCAN+U finite-difference Γ-point phonons with their ground state, 3 runs (10 atoms, 108 k-points, spin-polarised): 2.5 to 2.6 min each on 16 vCPUs (AMD EPYC), summing to 7.6 min.", "Together these used 2.5 vCPU-hours."]}}